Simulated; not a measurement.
{"formula": "YIrF7", "space_group": "P2_1/c", "property": "band gap and magnetic moments under pressure", "method": {"name": "r²SCAN, from cells of slightly less and more volume with the shape and atoms relaxed, at 0 K", "program": "The DFT code (and the DFT code for the ground state's spin–orbit coupling)", "known_error": "In our tests of r²SCAN on nine mostly stiff crystals without moments, the gap's dE/d ln V was on average 1.0 eV from the measured one and its dE/dP 7 meV per GPa, though a soft crystal's error per GPa can be many times that, and those tests say nothing of a magnet's slopes."}, "notes": ["The slopes leave out spin–orbit coupling, which can change them.", "The remaining notes are on the crystal's structure and ground state.", "The magnetic orders were compared without spin–orbit coupling, which is strong on Ir, and can change which is lowest.", "r²SCAN can choose the wrong magnetic order, or give one to a crystal that really has none."], "caution": "Some of these results are doubtful; see the notes after them.", "structure": {"cell": {"a": 8.79, "b": 5.517, "c": 11.79, "beta": 117.02}, "sites": [["Y", "4e", 0.1874, 0.2351, 0.2656], ["Ir", "4e", 0.2722, 0.7437, 0.0437], ["F", "4e", 0.028, 0.7437, 0.9503], ["F", "4e", 0.0296, 0.5885, 0.7302], ["F", "4e", 0.2527, 0.5538, 0.1736], ["F", "4e", 0.2728, 0.0377, 0.1389], ["F", "4e", 0.2795, 0.0578, 0.4551], ["F", "4e", 0.293, 0.5633, 0.416], ["F", "4e", 0.4835, 0.2377, 0.3586]], "relaxed_in": "r²SCAN", "starting_structure": "a guess, made by putting other elements into another crystal's structure, and relaxing or resizing it with learned potentials"}, "values": {"gap_slope_with_pressure_meV_per_GPa": -6.9, "gap_slope_with_log_volume_eV": 0.38, "least_direct_gap_slope_with_log_volume_eV": 0.33, "log_moment_slope_with_log_volume": 0.04, "hydrostatic_bulk_modulus_GPa": 54.1}, "ground_state": {"method": "r²SCAN", "program": "The DFT code, and the DFT code for spin–orbit coupling, in r²SCAN's locally collinear form", "energy_above_hull_meV_per_atom": 0, "band_gap_eV": 0.64, "band_gap_with_spin_orbit_eV": 0.72, "magnetic_order": "antiferromagnetic", "kind_of_order_is_decided_in_this_method": false}, "notes_on_the_results": {"notes": ["With 2% less and more volume (steps of 0.02 in ln V), and the shape and atoms relaxed, in the same magnetic order, the pressure changes by +1.12 and −1.04 GPa, which is a bulk modulus of 54.1 GPa. Each 1% of volume changes a by 0.30%, b by 0.55% and c by 0.15%, and the angles too.", "The r²SCAN gap changes by −8 meV when squeezed and by +7 meV when stretched, so dE/d ln V is 0.38 eV and dE/dP is −6.9 meV per GPa.", "The least direct gap changes by −7 meV when squeezed and by +6 meV when stretched, so its dE/d ln V is 0.33 eV and its dE/dP is −6.1 meV per GPa.", "The integral of the spin density's size, which is 0.12 μB per atom, changes by −0.09% when squeezed and by +0.09% when stretched, so d ln m/d ln V is 0.04.", "A slope of under 1 eV in the volume is within the method's error, so even its sign is unsure.", "The remaining notes are on the crystal's structure and ground state.", "The magnetic order is undecided, since the lowest states are too close to rank with confidence.", "The gap depends on the order: in r²SCAN and on the same k-points, another state, with a net moment of 1.0 μB per formula unit, has a gap that is 0.15 eV narrower.", "Without a U, the gap in r²SCAN of a compound with moments on an open d shell can be several times too narrow.", "Spin–orbit coupling takes the ground state's largest spin moment from 0.51 to 0.07 μB.", "The two runs' gaps are 0.75 eV with the coupling and 0.67 eV without it, and the gap that is given adds that change to the ground state's own. With the coupling, single spins ended up to 50° from their starting order and axis, so its changes include that.", "With spin–orbit coupling, Ir's spin density can point many ways within each atom, and r²SCAN has no unique form for that. The run with it takes the locally collinear form, which follows the spin's direction at each point. The gap and Ir's spin can depend strongly on that choice, and on the code. The projected form, which is the DFT code's default and takes only the spin along one axis, tends to give narrower gaps, and the multicollinear form wider ones. None is known to be the most accurate."]}, "run_times": {"this_property": ["r²SCAN relaxation in a fixed cell, 9 runs (36 atoms, 80 k-points, spin-polarised): from 2.0 min (3 steps) to 4.8 min (7 steps) on 16 vCPUs, summing to 29 min.", "r²SCAN single point with band energies, 3 runs (36 atoms, 80 k-points, bands at 36 k-points, spin-polarised): 67 to 87 s each on 16 vCPUs (AMD EPYC), summing to 3.8 min.", "Together these used 8.9 vCPU-hours."]}}